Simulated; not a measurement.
{"material": "amorphous Mg₀.₉Nb₀.₁O₁.₁₅ on Si₃Ge", "family": "amorphous insulators on silicon, germanium and other cubic channels", "design": {"channel": "Si3Ge", "host": "Mg", "guest": "Nb", "share": 0.1, "nitrogen": 0}, "what": "one cell of amorphous Mg₀.₉Nb₀.₁O₁.₁₅", "formula": "Mg52Nb6O67", "method": "Quenched from the melt with the learned potential PET-MAD, which also gave the vibrations, and relaxed with its cell in r²SCAN (our DFT code). The gap with vibrations is from one snapshot, so its difference from the gap at rest is noisy. A gap is at Γ. It passes over one filled level for every 20 anions, and up to as many empty ones that are spread over fewer than ten atoms. The optical permittivity is from r²SCAN in VASP.", "check_against_measurements": {"summary": "This method failed its check, against internal photoemission from one group on 12 channels and photoemission from seven groups on silicon. Between channels, a change in the insulator's conduction edge over the channel's valence edge was 0.68 eV off (root mean square), where 0.5 was allowed and predicting no change gives 0.70. A change of insulator was 0.69 eV off for electrons, against 0.64, and 0.87 for holes, against 0.92. Without silica, both were about twice as far off as predicting no change. Against internal photoemission, the conduction edges of insulators other than silica lay 0.5 eV too low on silicon, on average, and 0.5 eV too high on germanium. Barriers for holes were 0.7 eV too high on average, and Al₂O₃'s and HfO₂'s on silicon 0.9 to 2.3 eV too high. Nine of the alloy channels weren't compared, SiGe among them. The channel's gap, which the barrier for electrons subtracts, is unchecked, as are the density, the permittivity and the bonds.", "properties": {}}, "caveats": ["By our own rule, a cell is partly crystallised if its cations' strongest Bragg peak is over half a perfect crystal's. Glassy ones have 0.15 to 0.4 of it, and some lie between.", "The hybrid's gaps of these glasses can miss those of real films by about 2 eV either way. Silica's is 9.9 eV against a measured 8.9 (Afanas'ev and Stesmans, 2000)."], "quench_ps": 14.7, "partly_crystallised": false, "density_g_cm3": 3.236, "optical_permittivity_zz": 3.141, "gap_ev": {"r2scan": 3.831, "hse06": 4.839, "dielectric_dependent_pbe0": 6.217, "dielectric_dependent_pbe0_with_vibrations": 5.945}, "cations": {"Mg": {"anions_around": 4.596, "median_bond_angstrom": 2.013}, "Nb": {"anions_around": 5.833, "median_bond_angstrom": 1.96}}, "largest_force_left_ev_angstrom": 0.042, "structure_from_learned_potential": {"lattice_angstrom": [[11.414, 0.0, 0.0], [0.0, 11.414, 0.0], [0.0, 0.0, 11.414]], "sites_fractional": [["O", 0.8872, 0.6638, 0.3635], ["Nb", 0.0341, 0.5069, 0.7317], ["O", 0.6598, 0.7367, 0.115], ["O", 0.5343, 0.2155, 0.6864], ["Mg", 0.8874, 0.4673, 0.0849], ["O", 0.389, 0.6495, 0.2356], ["Mg", 0.2672, 0.6169, 0.3619], ["O", 0.5431, 0.7218, 0.5974], ["Mg", 0.6524, 0.1632, 0.9156], ["O", 0.105, 0.4948, 0.8769], ["O", 0.9229, 0.8497, 0.1961], ["O", 0.1056, 0.0816, 0.3833], ["Mg", 0.6518, 0.3913, 0.1224], ["O", 0.7898, 0.7159, 0.6142], ["Mg", 0.6665, 0.7326, 0.472], ["O", 0.9099, 0.8988, 0.7313], ["Mg", 0.1568, 0.3906, 0.2094], ["Mg", 0.1277, 0.5931, 0.0193], ["Mg", 0.2975, 0.9703, 0.7408], ["Mg", 0.5693, 0.3685, 0.6073], ["Mg", 0.3215, 0.4255, 0.6297], ["Mg", 0.9351, 0.1844, 0.7211], ["Mg", 0.9654, 0.1452, 0.4737], ["Mg", 0.5455, 0.4513, 0.3683], ["Nb", 0.8482, 0.9616, 0.8754], ["Mg", 0.4521, 0.4362, 0.8635], ["Mg", 0.8327, 0.7446, 0.0824], ["O", 0.5119, 0.066, 0.8943], ["Mg", 0.7706, 0.5562, 0.6552], ["O", 0.8339, 0.1311, 0.8506], ["O", 0.6587, 0.2158, 0.091], ["Mg", 0.4435, 0.1098, 0.5705], ["O", 0.96, 0.3093, 0.4217], ["O", 0.5389, 0.7868, 0.8716], ["Mg", 0.6206, 0.6485, 0.9716], ["O", 0.3333, 0.1255, 0.4313], ["Mg", 0.2151, 0.3586, 0.9417], ["Mg", 0.9069, 0.2912, 0.2611], ["O", 0.206, 0.3049, 0.5548], ["O", 0.0265, 0.6784, 0.6961], ["Nb", 0.5049, 0.6593, 0.7402], ["O", 0.0998, 0.2267, 0.8899], ["Mg", 0.4504, 0.939, 0.2463], ["Mg", 0.674, 0.1229, 0.6468], ["O", 0.2725, 0.9793, 0.9121], ["O", 0.7207, 0.5162, 0.016], ["O", 0.8213, 0.1819, 0.5772], ["O", 0.5993, 0.1024, 0.4875], ["O", 0.7246, 0.9968, 0.0023], ["O", 0.1719, 0.5235, 0.6318], ["O", 0.0026, 0.3437, 0.6926], ["Mg", 0.7847, 0.5209, 0.3585], ["Mg", 0.6347, 0.9733, 0.3881], ["O", 0.0095, 0.3461, 0.1337], ["O", 0.2135, 0.7422, 0.0072], ["O", 0.1929, 0.4627, 0.3631], ["O", 0.2937, 0.1303, 0.6904], ["Nb", 0.241, 0.0878, 0.2807], ["O", 0.7285, 0.3947, 0.6957], ["Mg", 0.3035, 0.3209, 0.4102], ["O", 0.7944, 0.1477, 0.307], ["Mg", 0.0466, 0.9251, 0.634], ["Mg", 0.0004, 0.6856, 0.2369], ["Mg", 0.78, 0.8863, 0.6189], ["O", 0.4962, 0.3983, 0.1966], ["Mg", 0.167, 0.8343, 0.3992], ["Mg", 0.3978, 0.0299, 0.018], ["O", 0.3348, 0.2189, 0.9878], ["Mg", 0.0039, 0.9797, 0.1227], ["O", 0.4353, 0.3968, 0.4883], ["O", 0.9202, 0.512, 0.5598], ["O", 0.8543, 0.3512, 0.9402], ["O", 0.7909, 0.4141, 0.2231], ["O", 0.431, 0.8627, 0.0874], ["O", 0.152, 0.062, 0.1362], ["O", 0.8099, 0.7984, 0.9176], ["Mg", 0.0843, 0.4144, 0.4905], ["O", 0.399, 0.0889, 0.1853], ["Mg", 0.3936, 0.5237, 0.1214], ["Mg", 0.8785, 0.7223, 0.7777], ["Mg", 0.8514, 0.3547, 0.5602], ["Mg", 0.4077, 0.1954, 0.8131], ["O", 0.3137, 0.3546, 0.7951], ["O", 0.4753, 0.4984, 0.6999], ["O", 0.9995, 0.9531, 0.9474], ["Mg", 0.4001, 0.2562, 0.1454], ["Mg", 0.2057, 0.7046, 0.6578], ["O", 0.4381, 0.9437, 0.6438], ["Mg", 0.5439, 0.9381, 0.7818], ["O", 0.1559, 0.717, 0.2749], ["O", 0.171, 0.8625, 0.7253], ["Mg", 0.6008, 0.8798, 0.0451], ["O", 0.69, 0.3842, 0.4617], ["O", 0.6005, 0.3418, 0.8988], ["O", 0.5228, 0.8413, 0.3737], ["Mg", 0.709, 0.2175, 0.4345], ["Mg", 0.9471, 0.6809, 0.5296], ["O", 0.4577, 0.5774, 0.9662], ["Mg", 0.5522, 0.7069, 0.2528], ["O", 0.2601, 0.2589, 0.2517], ["O", 0.0157, 0.8432, 0.484], ["Mg", 0.1724, 0.2551, 0.7262], ["O", 0.9009, 0.1179, 0.107], ["O", 0.6538, 0.5923, 0.8042], ["Mg", 0.1993, 0.1337, 0.5386], ["Nb", 0.7393, 0.4339, 0.8646], ["Mg", 0.1921, 0.1148, 0.9747], ["Nb", 0.742, 0.0944, 0.1551], ["Mg", 0.2797, 0.7795, 0.1703], ["O", 0.2378, 0.4665, 0.0783], ["Mg", 0.9675, 0.2392, 0.9985], ["O", 0.05, 0.0985, 0.6227], ["O", 0.8732, 0.5476, 0.801], ["Mg", 0.3788, 0.7439, 0.948], ["Mg", 0.888, 0.8408, 0.3631], ["O", 0.6312, 0.6027, 0.3654], ["O", 0.9643, 0.62, 0.0858], ["O", 0.3479, 0.6956, 0.7695], ["Mg", 0.1482, 0.8623, 0.8986], ["O", 0.7004, 0.978, 0.7367], ["O", 0.2815, 0.919, 0.2951], ["O", 0.274, 0.7376, 0.4978], ["O", 0.6309, 0.9837, 0.213], ["O", 0.7559, 0.8848, 0.4535], ["Mg", 0.422, 0.8245, 0.517]]}, "structure_after_r2scan": {"lattice_angstrom": [[11.387, -0.147, -0.073], [-0.147, 11.623, -0.08], [-0.073, -0.08, 11.221]], "sites_fractional": [["O", 0.8872, 0.6657, 0.362], ["Nb", 0.0311, 0.5078, 0.7321], ["O", 0.6611, 0.7374, 0.1191], ["O", 0.5363, 0.2151, 0.6863], ["Mg", 0.8908, 0.4659, 0.086], ["O", 0.3899, 0.6483, 0.2342], ["Mg", 0.2692, 0.6139, 0.361], ["O", 0.546, 0.7258, 0.5992], ["Mg", 0.6521, 0.1666, 0.9143], ["O", 0.1044, 0.4918, 0.8775], ["O", 0.9292, 0.8466, 0.1956], ["O", 0.1016, 0.0862, 0.3778], ["Mg", 0.6523, 0.3891, 0.1189], ["O", 0.7914, 0.7161, 0.6162], ["Mg", 0.6699, 0.7311, 0.4729], ["O", 0.9111, 0.8991, 0.7321], ["Mg", 0.1572, 0.3867, 0.208], ["Mg", 0.1303, 0.592, 0.0212], ["Mg", 0.2981, 0.9728, 0.7398], ["Mg", 0.5663, 0.3668, 0.6075], ["Mg", 0.3182, 0.4293, 0.6288], ["Mg", 0.9355, 0.1874, 0.7216], ["Mg", 0.9586, 0.1484, 0.4683], ["Mg", 0.5461, 0.4498, 0.3681], ["Nb", 0.8498, 0.9629, 0.8779], ["Mg", 0.451, 0.4386, 0.8637], ["Mg", 0.8341, 0.7397, 0.084], ["O", 0.5101, 0.0697, 0.8924], ["Mg", 0.7672, 0.5583, 0.6549], ["O", 0.8409, 0.1311, 0.8571], ["O", 0.6646, 0.2148, 0.0918], ["Mg", 0.4409, 0.1087, 0.5696], ["O", 0.9591, 0.3109, 0.4234], ["O", 0.541, 0.7877, 0.874], ["Mg", 0.6215, 0.6489, 0.9738], ["O", 0.3309, 0.1306, 0.4311], ["Mg", 0.2122, 0.3573, 0.9412], ["Mg", 0.9045, 0.2945, 0.2612], ["O", 0.204, 0.304, 0.5547], ["O", 0.0284, 0.6767, 0.6998], ["Nb", 0.505, 0.6598, 0.7411], ["O", 0.0951, 0.2253, 0.8845], ["Mg", 0.451, 0.9424, 0.2483], ["Mg", 0.6715, 0.1192, 0.6449], ["O", 0.271, 0.9804, 0.9119], ["O", 0.7231, 0.5213, 0.0182], ["O", 0.8168, 0.1854, 0.5785], ["O", 0.5958, 0.0968, 0.4838], ["O", 0.7213, 0.9957, 0.0002], ["O", 0.1679, 0.5236, 0.6292], ["O", 0.9972, 0.3479, 0.6884], ["Mg", 0.7871, 0.5208, 0.3624], ["Mg", 0.64, 0.9686, 0.3894], ["O", 0.0077, 0.3429, 0.1311], ["O", 0.2139, 0.7412, 0.0049], ["O", 0.1953, 0.4601, 0.3629], ["O", 0.2916, 0.1296, 0.6892], ["Nb", 0.2403, 0.0876, 0.2792], ["O", 0.7231, 0.3996, 0.6963], ["Mg", 0.3017, 0.3194, 0.4097], ["O", 0.7978, 0.148, 0.3101], ["Mg", 0.0465, 0.9299, 0.6333], ["Mg", 0.0029, 0.6867, 0.2371], ["Mg", 0.7783, 0.883, 0.6239], ["O", 0.4966, 0.3978, 0.1939], ["Mg", 0.1734, 0.8284, 0.4016], ["Mg", 0.3983, 0.0285, 0.0181], ["O", 0.3315, 0.2206, 0.9849], ["Mg", 0.0051, 0.9791, 0.1245], ["O", 0.434, 0.3976, 0.4882], ["O", 0.9104, 0.5148, 0.5566], ["O", 0.8494, 0.3514, 0.9401], ["O", 0.7923, 0.4152, 0.2234], ["O", 0.4309, 0.8632, 0.0884], ["O", 0.1538, 0.0614, 0.1318], ["O", 0.8136, 0.8014, 0.9212], ["Mg", 0.0864, 0.4123, 0.4911], ["O", 0.4007, 0.09, 0.1864], ["Mg", 0.395, 0.5217, 0.1217], ["Mg", 0.8824, 0.7237, 0.7811], ["Mg", 0.8493, 0.3558, 0.5613], ["Mg", 0.4077, 0.198, 0.8139], ["O", 0.3123, 0.3555, 0.7937], ["O", 0.4734, 0.501, 0.6993], ["O", 0.0038, 0.9555, 0.9464], ["Mg", 0.399, 0.2547, 0.1442], ["Mg", 0.2054, 0.7062, 0.6581], ["O", 0.4384, 0.9458, 0.6433], ["Mg", 0.5443, 0.9384, 0.785], ["O", 0.1603, 0.7131, 0.2746], ["O", 0.1715, 0.8637, 0.7212], ["Mg", 0.6023, 0.8764, 0.0496], ["O", 0.6858, 0.3796, 0.4595], ["O", 0.5971, 0.3469, 0.9048], ["O", 0.5247, 0.8396, 0.3733], ["Mg", 0.7027, 0.2159, 0.4328], ["Mg", 0.9477, 0.6809, 0.531], ["O", 0.4578, 0.5791, 0.9663], ["Mg", 0.5525, 0.7054, 0.2554], ["O", 0.2586, 0.2568, 0.2483], ["O", 0.0226, 0.84, 0.4844], ["Mg", 0.1733, 0.2542, 0.724], ["O", 0.902, 0.1121, 0.1074], ["O", 0.6535, 0.5957, 0.8048], ["Mg", 0.1947, 0.1351, 0.5356], ["Nb", 0.7382, 0.4378, 0.8664], ["Mg", 0.1888, 0.1139, 0.9685], ["Nb", 0.7431, 0.0934, 0.1544], ["Mg", 0.2825, 0.7783, 0.1708], ["O", 0.2374, 0.4659, 0.0785], ["Mg", 0.9599, 0.2351, 0.9927], ["O", 0.0451, 0.1008, 0.6198], ["O", 0.8727, 0.5501, 0.8035], ["Mg", 0.3793, 0.7418, 0.9484], ["Mg", 0.8929, 0.8399, 0.3644], ["O", 0.6323, 0.6005, 0.3677], ["O", 0.9665, 0.6178, 0.0847], ["O", 0.3482, 0.6951, 0.7693], ["Mg", 0.1492, 0.8614, 0.8981], ["O", 0.7015, 0.9793, 0.738], ["O", 0.2809, 0.9219, 0.2972], ["O", 0.279, 0.7337, 0.4986], ["O", 0.6318, 0.9832, 0.2136], ["O", 0.761, 0.8836, 0.4551], ["Mg", 0.4261, 0.8234, 0.5185]]}, "run_times": ["r²SCAN and HSE06 on the channel's crystal in our DFT code (8 atoms): 120 s on 16 vCPUs (Intel Xeon).", "melt, quench and vibrations of the glass with PET-MAD, 6 runs (125 atoms): 2,268 to 2,381 s each on 4 vCPUs (AMD EPYC).", "r²SCAN relaxation of the glass in our DFT code, 6 runs (125 atoms): 158 to 848 s each on 16 vCPUs (Intel Xeon).", "levels of the glass in our DFT code, once with HSE06 and twice with dielectric-dependent PBE0, 6 runs (125 atoms): 310 to 612 s each on 16 vCPUs (AMD EPYC, Intel Xeon).", "melt and quench of the insulator on the channel with PET-MAD, 10 runs (243 atoms): 955 to 2,153 s each on 16 vCPUs (AMD EPYC, Intel Xeon).", "r²SCAN relaxation of the stack in our DFT code, 10 runs (243 atoms): 120 to 474 s each on 16 vCPUs (AMD EPYC, Intel Xeon)."]}